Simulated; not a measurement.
{"compound": "Fe(C11H16O2)(CO)3", "formula": "C14H16FeO5", "g_per_mol": 320.1, "ligands_with_charges_guessed_from_their_bond_lengths": {"C11H16O2": "CC(C)(C)C(=O)OC1=CC=CCC1, bound by 4 C", "CO": "[C-]#[O+], bound by 1 C"}, "crystal": "The start is a measured structure (at 100 K, Romanski et al., 2012, doi:10.1039/c2dt30662j; COD 7020142). As it's used here, it's in P2_1/c and is made of molecules, with 4 C14H16FeO5 in a primitive cell.", "method": "Plane-wave PAW DFT in VASP 6.6.1, at 520 eV, without spin–orbit coupling. rev-vdW-DF2 relaxed the crystal, with its cell and in its starting symmetry unless a mode at Γ proved clearly unstable, and the free molecule. r²SCAN-D4, r²SCAN+rVV10 and, in all but the dearest crystals, PBE0-D4 are single points on those structures. The compound is taken to stay this crystal and to evaporate whole: melting, other crystal forms, the loss of a ligand and decomposition weren't calculated, so a value doesn't show that it can be sublimed. Each molecule is in a cube that keeps it over 9 Å from its images, with a dipole correction. The crystal's k-mesh is 3×2×1 for its energies, in a primitive cell of 6.3×12.4×18.5 Å, and repeats over at least 10.5 Å for its relaxation. PBE0's exact exchange is cut off at 7 Å in both phases. No larger or smaller molecule was tried in the vapour. Its vibrations weren't calculated, so it has no vapour pressure, and the crystal's stability is untested.", "known_errors": ["In a check against measurements, rev-vdW-DF2 met our marks for enthalpies and temperatures, but missed our mark for changes between like compounds. They're mostly halides, carbonyls, cyclopentadienyls and β-diketonates, with no amide or alkoxide. Some vibrations, single points and gases' shapes were redone after its first scores.", "On 69 measured crystals the enthalpy's mean error was 13% in rev-vdW-DF2, 13% in r²SCAN-D4, 19% in r²SCAN+rVV10 and 11% in PBE0-D4, with biases of +8%, +3%, +17% and +3%. Part of that is the measurements', as two of one compound differ by 13% on average, in the 39 that have several. In rev-vdW-DF2 the change between 92 like pairs was off by 14 kJ/mol (81% of its mean size), with the right sign in 40 of the 53 changes of 10 kJ/mol or more.", "On 29, the kelvins at which a measured pressure is reached were off by 8%, 12%, 8% and 12%, in that order of methods, and the pressures by a mean 1.0, 1.6, 1.0 and 1.7 powers of ten. For the 16 metal-organics, hypothetical packings included, log10 of the calculated pressure over the measured one averaged +1.2, +1.9, +0.1 and +2.4, and 9 M(acac)3's entropies of sublimation were 12 to 20% too high, which r²SCAN+rVV10's high enthalpies offset.", "Hypothetical packings were off by 24% in 25 enthalpies and 15% in 6 temperatures, in rev-vdW-DF2. The worst temperature, ZrBr4's, was off by -44%.", "A second DFT program, our DFT code, repeated 44 early crystals' static energies on the same structures. It differed by a mean 1.5% in r²SCAN+rVV10, but was always lower in rev-vdW-DF2: by 4 to 7% for compounds with carbon, and by up to 18% for halides.", "In small crystals, 680 eV (six tested) or finer grids (five) moved the static energies by 0.6% at most. Another 3 Å on the least vacuum and the mesh's least repeat (eleven) moved them by up to 0.3%, or 2% in SbI3. A larger cell for the vibrations moved six crystals' entropies by up to 1.6%, and their lowest optical modes by up to 7%, but in 39 whose first cell had forces of over 0.04 eV/Å it moved the entropy by up to 6%, and in 17 of those a low mode by 10 to 58%. ", "For a random 30 early molecules of over 35 atoms, a longer search of the gas's shapes, from another seed, gained at most 0.6 kJ/mol (0.3% of the static energy). "], "spin": {"net_unpaired_electrons": "0", "about": "No other spin of the crystal's own molecule was calculated."}, "sublimation": [{"change": "Fe(C11H16O2)(CO)3, crystal → Fe(C11H16O2)(CO)3, gas", "static_energy_kJ_per_mol": {"rev-vdW-DF2": 112.3, "r²SCAN-D4": 102.3, "r²SCAN+rVV10": 119.8, "PBE0-D4": 93.8, "range": "26.0 kJ/mol, 24% of their mean size"}, "enthalpy_at_298_K_kJ_per_mol_guessed_as_2RT_less": {"rev-vdW-DF2": 107.3, "r²SCAN-D4": 97.4, "r²SCAN+rVV10": 114.9, "PBE0-D4": 88.9, "range": "26.0 kJ/mol, 25% of their mean size"}}], "parts_of_the_first_static_energy_kJ_per_mol": {"parting_the_rigid_molecules_in_rev-vdW-DF2": 117.4, "their_relaxing_in_the_gas_in_rev-vdW-DF2": -5.1, "the_D4_term_of_r²SCAN-D4": 62.5, "the_D4_term_of_PBE0-D4": 102.4}, "in_rev-vdW-DF2": {"mean_bonds_Å": {"measured": {"Fe–C": 1.956}, "relaxed_crystal": {"Fe–C": 1.95}, "gas": {"Fe–C": 1.949}}, "crystal": {"density_g_per_cm3": 1.513, "short_contacts_between_molecules_Å": {"O···H": 2.38, "H···H": 2.12, "C···H": 2.83, "Fe···C": 4.31}, "space_group": "P2_1/c", "hall_symbol": "-P 2ybc", "cell_Å_and_degrees": [12.36, 6.344, 18.499, 90.0, 104.301, 90.0], "fractional_sites": "Fe 0.8228 0.4144 0.1125; O 0.9592 0.3930 0.2667; O 0.9675 0.7039 0.0556; O 0.6346 0.6707 0.1299; O 0.6684 0.7371 0.9661; O 0.7515 0.4361 0.9389; C 0.9071 0.4032 0.2049; C 0.9121 0.5879 0.0798; C 0.7127 0.5777 0.1228; C 0.7068 0.6338 0.9227; C 0.6079 0.5771 0.7923; C 0.6872 0.9362 0.8343; C 0.8169 0.6378 0.8241; C 0.6095 0.1641 0.0723; C 0.6173 0.2673 0.9986; C 0.7067 0.6978 0.8432; C 0.7230 0.1528 0.1267; C 0.8190 0.0925 0.1015; C 0.8265 0.1865 0.0336; C 0.7367 0.3281 0.0028; H 0.5992 0.6243 0.7339; H 0.5287 0.6138 0.8070; H 0.6211 0.4053 0.7971; H 0.6078 0.9821 0.8466; H 0.6844 0.9822 0.7764; H 0.7550 0.0252 0.8718; H 0.8884 0.7171 0.8619; H 0.8144 0.6889 0.7668; H 0.8319 0.4667 0.8282; H 0.5506 0.2510 0.0972; H 0.5766 0.0023 0.0622; H 0.5900 0.1573 0.9513; H 0.5638 0.4078 0.9862; H 0.7228 0.1091 0.1839; H 0.8866 0.9968 0.1345; H 0.8979 0.1663 0.0093"}, "gas": {"Fe(C11H16O2)(CO)3": {"search": "The learned potential OrbMol-v2 relaxed 40 shaken starts, with any groups turned, and no other isomer tried. DFT relaxed the shape that it has in the crystal's start, and the potential's lowest. They ended within 0.3 kJ/mol.", "ligand_atoms_at_bonding_distance": "Fe has 7 C", "dipole_D": 4.45, "structure_Å": "Fe -1.155 -0.881 0.332; O -3.501 -2.614 -0.016; O -1.304 0.222 -2.381; O 0.968 -2.875 0.013; O 2.098 0.003 -0.842; O 0.726 1.572 0.082; C -2.578 -1.918 0.115; C -1.269 -0.220 -1.305; C 0.133 -2.074 0.102; C 1.718 1.156 -0.780; C 2.969 3.295 -0.639; C 3.237 1.787 -2.640; C 1.085 3.052 -2.300; C 0.357 -0.915 2.921; C 1.081 0.145 2.068; C 2.250 2.328 -1.601; C -1.057 -1.143 2.426; C -1.877 -0.030 2.050; C -1.217 0.948 1.269; C 0.153 0.641 0.982; H 3.390 4.135 -1.214; H 3.797 2.792 -0.115; H 2.275 3.701 0.111; H 4.072 1.257 -2.160; H 3.643 2.624 -3.230; H 2.744 1.083 -3.326; H 0.529 2.367 -2.958; H 1.486 3.871 -2.917; H 0.382 3.479 -1.571; H 0.909 -1.867 2.897; H 0.321 -0.605 3.982; H 1.394 1.011 2.681; H 1.985 -0.272 1.605; H -1.571 -2.008 2.857; H -2.949 0.024 2.244; H -1.721 1.813 0.834"}}}, "run_times": ["r²SCAN single point on a molecule, to choose its spin, in VASP (36 atoms): 75 s on 16 vCPUs (AMD EPYC).", "rev-vdW-DF2 relaxation of a crystal and its cell in VASP (144 atoms): 1,740 s on 16 vCPUs (AMD EPYC).", "single points on a crystal, up to r²SCAN+rVV10, in VASP (144 atoms): 1,157 s on 16 vCPUs (AMD EPYC).", "single points on a crystal, up to PBE0, in VASP (144 atoms): 6,579 s on 32 vCPUs (AMD EPYC).", "rev-vdW-DF2 single point on a molecule in its crystal's shape, in VASP (36 atoms): 207 s on 16 vCPUs (AMD EPYC).", "a search of a molecule's shapes, with the learned potential OrbMol-v2 (36 atoms): 114 s on 8 vCPUs (Intel Xeon).", "rev-vdW-DF2 relaxation of a molecule in VASP, 2 runs (36 atoms): 1,577 to 3,331 s each on 16 vCPUs (AMD EPYC, Intel Xeon).", "single points on a molecule, up to r²SCAN+rVV10, in VASP (36 atoms): 517 s on 16 vCPUs (Intel Xeon).", "single points on a molecule, up to PBE0, in VASP (36 atoms): 453 s on 16 vCPUs (Intel Xeon)."]}